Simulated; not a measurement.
{"formula": "Ca6Ag5Sn", "space_group": "Immm", "property": "Mössbauer parameters", "of": {"nucleus": "119Sn"}, "method": {"name": "r²SCAN", "program": "dft", "known_error": "In our tests its isomer shifts missed 27 measured ones by 0.12 mm/s on average, and its splittings were typically a quarter off, and too large for tin(II)."}, "notes": ["The parameters are for atoms at rest. Velocities are for the γ ray of 23.87 keV. The splitting has the sign of eQVzz, for the excited level's tabulated quadrupole moment Q of −132 mb (Stone, IAEA, INDC(NDS)-0833, 2021).", "The isomer shift is against CaSnO₃ or SnO₂, from the density at the nucleus by a straight line that is fitted to the measured shifts of 27 sites. How well it ranks similar crystals hasn't been tested.", "Spin–orbit coupling is left out, which can move the gradients at and beside Sn. In our tests it moved some heavy elements' by next to nothing, and Bi's in Bi₂Se₃ by over half."], "values": {"sites": {"Sn": {"isomer_shift_mm_per_s": 1.99, "quadrupole_splitting_mm_per_s": 0.6, "Vzz_1e21_V_per_m2": -7.09, "asymmetry": 0.38, "Vzz_axis": "along b"}}}, "structure": {"cell": {"a": 5.163, "b": 7.589, "c": 15.659}, "sites": [["Ca", "4g", 0, 0.2456, 0], ["Ca", "8l", 0, 0.2512, 0.3328], ["Ag", "2b", 0, 0.5, 0.5], ["Ag", "4i", 0, 0, 0.1662], ["Ag", "4j", 0.5, 0, 0.3332], ["Sn", "2c", 0.5, 0.5, 0]], "relaxed_in": "r²SCAN", "starting_structure": "a calculated one from the Alexandria database"}, "ground_state": {"method": "r²SCAN", "program": "dft", "energy_above_hull_meV_per_atom": 44, "magnetic_order": "none"}, "notes_on_the_results": {"notes": ["By Löwdin's projections, Sn's valence shell holds 1.47 s and 3.58 p electrons, of which the p orbital along the axis of Vzz holds 1.23 electrons, and the two across it 1.17 each on average. These counts move charge from anions to cations, so they compare only between sites with like neighbours, and to about 0.03 electron. In our tests an imbalance of under 0.2 electron followed the gradient poorly. In a few test crystals an s electron was worth about +3.6 mm/s of shift, and a p electron −0.4.", "The remaining notes are on the crystal's structure and ground state.", "The crystal's relaxation began in space group C2/m with 12 atoms in the primitive cell, and ended within 0.03 Å of the higher symmetry of space group Immm."]}, "run_times": {"this_property": ["r²SCAN single point with electric field gradients, 2 runs (12 atoms): 18 s (320 k-points) and 25 s (648 k-points) on 16 vCPUs (AMD EPYC).", "r²SCAN single point (12 atoms, 320 k-points): 25 s on 16 vCPUs (AMD EPYC).", "Together these used 18 vCPU-minutes."]}}